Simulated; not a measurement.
{"formula": "Sc2IrGe", "space_group": "P2_1/m", "property": "electric field gradients and quadrupole couplings", "method": {"name": "r²SCAN", "program": "dft", "known_error": "These runs use's own PAW data, which differ from the ground state's."}, "notes": ["The gradients are for atoms at rest. Vzz is the tensor's principal value of largest size. A coupling is the size of eQVzz/h, for the isotope's tabulated quadrupole moment Q (Stone, IAEA, INDC(NDS)-0833, 2021). A site's number counts its element's sites in the structure's order.", "Spin–orbit coupling is left out, which can move the gradients at and beside Ir. In our tests it moved some heavy elements' by next to nothing, and Bi's in Bi₂Se₃ by over half."], "caution": "Some of these results are doubtful; see the notes after them.", "structure": {"cell": {"a": 5.455, "b": 4.329, "c": 6.671, "beta": 110.73}, "sites": [["Sc", "2e", 0.1848, 0.25, 0.43], ["Sc", "2e", 0.2314, 0.25, 0.9121], ["Ir", "2e", 0.645, 0.25, 0.296], ["Ge", "2e", 0.6733, 0.25, 0.7829]], "relaxed_in": "r²SCAN", "starting_structure": "a calculated one from the Alexandria database"}, "values": {"sites": {"Sc1": {"Vzz_1e21_V_per_m2": -1.7, "asymmetry": 0.91, "isotope": "45Sc", "quadrupole_coupling_size_MHz": 9.04, "highest_NQR_line_MHz": 1.77}, "Sc2": {"Vzz_1e21_V_per_m2": 0.94, "asymmetry": 0.28, "isotope": "45Sc", "quadrupole_coupling_size_MHz": 5.0, "highest_NQR_line_MHz": 1.06}, "Ir": {"Vzz_1e21_V_per_m2": 34.8, "asymmetry": 0.29, "Vzz_axis": "at 88° to its shortest bond (to Ge)", "isotope": "191Ir", "quadrupole_coupling_size_MHz": 687, "highest_NQR_line_MHz": 348}, "Ge": {"Vzz_1e21_V_per_m2": 14.4, "asymmetry": 0.08, "isotope": "73Ge", "quadrupole_coupling_size_MHz": 68.2, "highest_NQR_line_MHz": 11.4}}}, "ground_state": {"method": "r²SCAN", "program": "dft", "energy_above_hull_meV_per_atom": 72, "magnetic_order": "none"}, "notes_on_the_results": {"notes": ["By Löwdin's projections in the DFT code, Ir's d orbitals hold 8.12 electrons, and dxy + dx²−y² − (dxz + dyz)/2 − dz² is −0.03, with z along the axis of Vzz. These counts move charge from anions to cations, so they compare only between sites with like neighbours, and to about 0.03 electron. A positive imbalance makes Vzz more positive, but uneven p orbitals, which aren't counted, often outweigh it.", "The gradient at Ir is less sure than the known error says.", "At Sc1, Sc2 and Ge, a coarser mesh of k-points may change the gradient by up to a quarter, or by 0.04 × 10²¹ V/m² where it is small.", "Where the asymmetry is near 1, Vzz's sign and axis say little."]}, "run_times": {"this_property": ["r²SCAN single point with electric field gradients (8 atoms, 2,688 k-points): 46 s on 16 vCPUs (Intel Xeon).", "r²SCAN single point with electric field gradients on a coarser k-mesh as a check (8 atoms, 1,260 k-points): 61 s on 4 vCPUs (Intel Xeon).", "r²SCAN single point (8 atoms, 560 k-points): 12 s on 16 vCPUs (AMD EPYC).", "Together these used 20 vCPU-minutes."]}}